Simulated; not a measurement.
{"formula": "MgZr5", "space_group": "Cm", "property": "relaxed structure and formation energy", "method": {"name": "r²SCAN", "program": "dft", "known_error": "On alloys and other crystals with few anions or none in our tests, it missed measured formation enthalpies by 0.05 eV per atom and volumes by 1.5% on average. Its competing phases and elements may have used any of our builds. Put on one zero, their energies agreed within 0.13 meV per atom in nine of ten, but about one magnetic run in fifty ended in another state."}, "notes": ["A learned potential took the relaxation's first steps, and DFT finished it. No distortion of lower symmetry was looked for, except any that an order of spins or orbitals brings, so the crystal may be unstable against one.", "The hull is built from a list of measured and predicted phases of these elements, in the same method. Most of those were relaxed by a learned potential and then loosely by DFT, which in a few left the potential's cell as it was.", "In our tests the cohesive energies of 22 transition metals missed by 0.4 eV per atom on average, and a compound carries its elements' errors in proportion.", "The states at the Fermi level are averaged over about 0.1 eV.", "A label such as Zr1 counts that element's sites, in the structure's order.", "The formation energy is relative to hcp Mg and ω-Zr (lower in r²SCAN than its usual form)."], "caution": "Some of these results are doubtful; see the notes after them.", "structure": {"cell": {"a": 11.795, "b": 3.183, "c": 7.625, "beta": 104.17}, "sites": [["Mg", "2a", 0, 0, 0], ["Zr", "2a", 0.0636, 0, 0.6158], ["Zr", "2a", 0.3376, 0, 0.6802], ["Zr", "2a", 0.3972, 0, 0.2905], ["Zr", "2a", 0.678, 0, 0.3379], ["Zr", "2a", 0.7248, 0, 0.9552]], "relaxed_in": "r²SCAN", "before_relaxation": {"source": "a calculated one from the Alexandria database", "space_group": "Cm", "cell": {"a": 11.814, "b": 3.17, "c": 7.629, "beta": 104.26}, "sites": [["Mg", "2a", 0, 0, 0], ["Zr", "2a", 0.0623, 0, 0.6153], ["Zr", "2a", 0.3365, 0, 0.6783], ["Zr", "2a", 0.3961, 0, 0.289], ["Zr", "2a", 0.6765, 0, 0.3372], ["Zr", "2a", 0.7251, 0, 0.9544]]}}, "values": {"formation_energy_eV_per_atom": 0.045, "energy_above_hull_meV_per_atom": 52, "cohesive_energy_eV_per_atom": 4.98, "band_gap_eV": 0.0, "states_at_fermi_level_per_eV_per_atom": 0.97, "unenhanced_sommerfeld_coefficient_mJ_per_K2_per_mol_of_atoms": 2.28, "density_g_per_cm3": 5.75, "volume_Å3_per_atom": 23.13, "magnetic_order": "none", "dimensions_of_bonding": 3, "is_polar": true, "nearest_neighbours_Å": {"Zr–Zr": 3.1, "Mg–Zr": 3.14}, "neighbours": {"Mg": "10 Zr at 3.14 to 3.31 Å and 2 Mg at 3.18 Å [anticuboctahedron]", "Zr1": "11 Zr at 3.15 to 3.24 Å and 1 Mg at 3.20 Å [anticuboctahedron]", "Zr2": "2 Mg at 3.14 Å and 10 Zr at 3.15 to 3.24 Å [anticuboctahedron]", "Zr3": "10 Zr at 3.13 to 3.26 Å and 2 Mg at 3.20 Å [anticuboctahedron]", "Zr4": "10 Zr at 3.10 to 3.24 Å and 2 Mg at 3.31 Å [anticuboctahedron]", "Zr5": "9 Zr at 3.10 to 3.26 Å and 3 Mg at 3.18 Å [anticuboctahedron]"}, "lowest_mixture_of_other_formulas": [{"formula": "Zr", "share_of_atoms": 0.667}, {"formula": "MgZr", "space_group": "P4/nmm", "share_of_atoms": 0.333, "formation_energy_eV_per_atom": -0.023, "structure_is_from": "OQMD"}], "energy_above_that_mixture_meV_per_atom": 52}, "notes_on_the_results": {"notes": ["Another structure of this formula, one from Alexandria in space group P4/mmm, lies 2 meV per atom below the crystal, which counts as a tie, and has nearly the same volume.", "No lower state came from starting with parallel or opposed spins."]}, "run_times": {"relaxation_and_ground_state": ["The learned potential PET-MAD, first guess at the structure, which DFT may not use (6 atoms): 14 s on 4 vCPUs (AMD EPYC).", "r²SCAN single point, 18 runs (6 atoms): from 11 s (240 k-points, light settings) to 24 s (240 k-points, spin-polarised, light settings) on 4 vCPUs (AMD EPYC), summing to 5.7 min.", "r²SCAN single point, 3 runs: from 13 s (6 atoms, 768 k-points) to 24 s (12 atoms, 144 k-points, spin-polarised, light settings) on 16 vCPUs (AMD EPYC), summing to 54 s.", "r²SCAN relaxation (6 atoms, 288 k-points, 7 steps): 13 s on 16 vCPUs (AMD EPYC).", "r²SCAN single point with band energies (6 atoms, 400 k-points, bands at 447 k-points): 14 s on 16 vCPUs (AMD EPYC).", "Together these used 45 vCPU-minutes."]}}